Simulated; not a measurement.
{"formula": "ScZr2Ag", "space_group": "Cm", "property": "Bader charges", "method": {"name": "r²SCAN, with Bader's analysis of the density", "program": "our DFT code", "known_error": "In our tests on over 100 crystals, our DFT code's and VASP's mean charges of an element differed by 0.01 e in the median, and by about 0.3 e at most, in perchlorates, where our DFT code's match a calculation with all the electrons."}, "notes": ["Sites are numbered by element in the order of the structure's list, and are given only where an element's atoms differ by 0.05 e or more.", "A Bader charge is not an oxidation state: in a salt it's usually smaller, and in an alloy it also counts how the atoms share the space.", "Our own script averages the atoms' charges, and gives any maximum of the density on a bond between two like atoms of a non-metal or metalloid to those atoms.", "Electrons between the atoms, as in an electride, count as an atom's unless the density has a maximum there."], "values": {"mean_charges_e": {"Sc": 1.23, "Zr": 0.13, "Ag": -1.48}, "charges_of_unlike_sites_e": {"Zr1": 0.3, "Zr2": -0.05}, "mean_basin_volumes_Å3": {"Sc": 13.6, "Zr": 23.4, "Ag": 26.3}}, "structure": {"cell": {"a": 10.885, "b": 3.19, "c": 5.506, "beta": 114.8}, "sites": [["Sc", "2a", 0, 0, 0], ["Zr", "2a", 0.2193, 0, 0.6191], ["Zr", "2a", 0.4549, 0, 0.4699], ["Ag", "2a", 0.7301, 0, 0.0838]], "relaxed_in": "r²SCAN", "starting_structure": "a calculated one from the Alexandria database"}, "ground_state": {"method": "r²SCAN", "program": "our DFT code", "energy_above_hull_meV_per_atom": 109, "magnetic_order": "none"}, "run_times": {"this_property": ["Our DFT code, r²SCAN single point with Bader charges (4 atoms, 2,916 k-points): 28 s on 16 vCPUs (Intel Xeon)."]}}